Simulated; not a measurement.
{"formula": "Cs2HfF6", "space_group": "P-3m1", "property": "relaxed structure and ground state", "method": {"name": "RPBE", "program": "dft", "in_general": "The crystal is relaxed with density functional theory in a plane-wave PAW code, using RPBE, a GGA functional, with spin. DFT starts from a learned potential's guess (PET-MAD or PET-OMat) where that lies near the starting structure, and from the starting structure too where the guess goes far. A few collinear magnetic orders are tried wherever a moment survives, and the relaxation keeps the starting symmetry unless such an order lowers it. All this is at 0 K, for perfectly ordered crystals, without zero-point energy, spin–orbit coupling, a Hubbard U or long-range dispersion forces."}, "structure": {"cell": {"a": 6.713, "c": 5.485}, "sites": [["Cs", "2d", "1/3", "2/3", 0.3049], ["Hf", "1a", 0, 0, 0], ["F", "6i", 0.1456, 0.8544, 0.7928]], "relaxed_in": "RPBE", "starting_structure": "a measured one from the Crystallography Open Database", "before_relaxation": {"space_group": "P-3m1", "cell": {"a": 6.39, "c": 5}, "sites": [["Cs", "2d", "1/3", "2/3", 0.308], ["Hf", "1a", 0, 0, 0], ["F", "6i", 0.16, 0.84, 0.802]]}}, "values": {"volume_Å3_per_atom": 23.79, "density_g_per_cm3": 4.33, "formation_energy_eV_per_atom": -3.366, "band_gap_eV": 6.94, "least_direct_gap_eV": 6.94, "magnetic_order": "none"}, "measured": ["Measured at an unlisted temperature: a = 6.390 Å and c = 5.000 Å (Bode and Teufer, Zeitschrift für anorganische und allgemeine Chemie 283, 18, 1956; COD 1534289). The relaxed volume is 21.1% larger. In the measured cell, the relaxed fractional coordinates put every atom within 0.17 Å of its measured place. One Cs atom's nearest neighbours in the measured crystal include F at 3.18 Å, and in the relaxed one those two lie 3.56 Å apart."], "notes_on_the_results": {"notes": ["Relaxed Cs₂HfF₆: space group P-3m1, 9 atoms in the primitive cell, 23.79 Å³ per atom, 4.33 g/cm³", "Neighbours: Cs has 12 F (6 at 3.41, 3 at 3.45 and 3 at 3.56 Å) [CsF₁₂ anticuboctahedron]. Hf has 6 F at 2.04 Å [HfF₆ octahedron]. F has 1 Hf at 2.04 Å and 4 Cs (2 at 3.41, 1 at 3.45 and 1 at 3.56 Å).", "DFT ends in this structure both from the starting structure and from a learned potential's guess.", "Formation energy: −3.366 eV per atom, from bcc Cs (space group Im-3m), hcp Hf (space group P6_3/mmc) and F₂ molecules.", "Magnetism: no moments survive from a start with parallel spins.", "Band gap (RPBE): 6.94 eV, direct, at Γ."]}, "run_times": {"this_calculation": ["RPBE single point, 3 runs (9 atoms): from 3 s (60 k-points, spin-polarised) to 3 s (243 k-points) on 4 vCPUs (AMD EPYC), summing to 9 s.", "RPBE relaxation, 4 runs (9 atoms): from 3 s (36 k-points, 2 steps) to 17 s (60 k-points, 11 steps) on 4 vCPUs (AMD EPYC), summing to 31 s.", "RPBE single point with band energies, 2 runs (9 atoms, 60 k-points): 2 s (bands at 10 k-points) and 4 s (bands at 49 k-points) on 4 vCPUs (AMD EPYC).", "Together these used 3.1 vCPU-minutes."]}}